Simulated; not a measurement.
{"subject": "A step of wet etching: the Si–H bond of SiH(OH)₂–H, attacked in water by peracetic acid, as an oxidant, with 3 further water molecules", "context": "The molecule can be a dissolved product of etching. The etchant is met in mixtures of HF, H₂O₂ and acetic acid. Clusters and etchants are crossed systematically, so this needn't be a workable etch, and one step's rate isn't a film's etch rate.", "cluster_smiles": "O[SiH:1](O)[H:2]", "etchant_smiles": "[OH:3][O:4]C(C)=O", "numbered_atoms": "1 is the centre, 2 leaves it, and 3 or an atom like it attacks, and parts from 4. Protons on N, O, S and halogens are free to move, so the names are of the starting forms.", "total_charge": 0, "method": {"search": "A learned potential (OrbMol-v2), with a correction for the solvent that we fitted to DFT, searched at random for the complexes, intermediates and saddles, with protons passing directly or by way of the other molecules. It kept only paths on which the named etchant breaks the named bond, though a water may bind the centre too, and which leave the cluster's other bonds whole. So an attack by another of the molecules, on another bond or on a capping group may be faster. Most of that search ran on a quicker network that we taught to copy the potential, which then refined the lowest. All structures are closed shells, so no path by way of radicals, or of the solid's own electrons and holes, was searched.", "structures_and_vibrations": "B3LYP-D4 in PySCF, in a C-PCM continuum of water with SMD's radii (but at least 2 Å for metals), then converged the lowest candidates, followed each saddle downhill to both its ends by relaxations in short steps, and gave the vibrations, by differences of its forces. Its basis is def2-SVP on H to F, and def2-TZVP on heavier atoms without the main groups' f functions, with diffuse functions on N, chalcogens and halogens. Every structure, vibration and energy here is from DFT or beyond. ", "energies": "Final energies are single points by PySCF, in the def2-TZVPD basis with density fitting, in SMD's continuum of water at 25 °C, with SMD18's radii for Br and I and at least 2 Å for each metal. Elements past Kr have def2's scalar-relativistic core potentials, and there is no other relativity, no spin–orbit coupling and no counterpoise correction. The second continuum is C-PCM, with 1.2 times the van der Waals radii (1.32 Å for H, and at least 2.4 Å for metals) and no surface tensions. The values in a vacuum are on the same structures. There most ions with two or more negative charges don't bind their last electrons, which only the basis holds in. CCSD(T) is a composite estimate of its basis limit in a vacuum, with ωB97M-V's solvation energy added: Hartree–Fock in quadruple zeta, MP2's correlation extrapolated from triple and quadruple zeta (both by PySCF), and Psi4's DLPNO-CCSD(T) less its local MP2 in triple zeta, with its normal cut-offs, but for a tight one on pairs and looser ones on triples. The bases are jun-cc-pV(n+d)Z for H, B to F and Al to Cl, cc-pwCVnZ for the d block, and aug-cc-pwCVnZ less its highest diffuse shell for the heavier p block, with core potentials from Cu on. The d block's outer cores and the heavier p block's d shells are correlated, and other cores are frozen. On 14 small reactions of ours, the local approximation was 0.014 eV (0.6% of their mean size) from canonical CCSD(T) on average, and at most 0.04 eV (3%), and bound every complex a little too weakly.", "charges_and_bond_orders": "Charges, Wiberg's bond orders (both in intrinsic atomic orbitals) and frontier levels are ωB97M-V's in SMD. Atoms are numbered by their lines in that point's own structure, and angles are in degrees.", "free_energies": "A free energy adds to each method's energy the zero-point and thermal terms of a rigid rotor and harmonic oscillator, with Grimme's free-rotor entropy for soft modes, at 1 mol/L. Each state is the lowest arrangement that was found for it, with no symmetry number or entropy of conformers, so values are for one bond. Changes of conformer and of hydrogen bonds, the moves of protons away from an intermediate's centre or within the reactants' and products' complexes, and a metal's uptake of water are all taken to be fast.", "barriers_and_rates": "The barrier is the largest rise in free energy along the path, from the separate reactants, their complex, or any intermediate that is reached before that rise's top. B3LYP-D4, with estimated thermal terms, judges which minima off the path are so reached. But where such a minimum seemed deep enough to raise the barrier, and its way in lay within about 30 kJ/mol of that top, ωB97M-V at 25 °C settles it for all methods. Every method's barrier is along the path that is lowest by ωB97M-V, which needn't be its own lowest. Rates are Eyring's, with no tunnelling or recrossing. The continuum is that of pure water at 25 °C at every temperature, which is a rough stand-in for a hot or concentrated bath, and its own entropy is counted in the energy. Bringing molecules together costs a gas's entropy here, so a barrier from the separate reactants probably grows too fast with temperature, by roughly 15 kJ/mol in 100 K, and these rates give no reliable activation energy."}, "known_errors": "These calculations missed their check against measurements, in every method. On 31 measured rates of molecules in water, ωB97M-V's barriers are 13 kJ/mol (17%) off on average, which is over a hundredfold in rate. It orders 49 of 53 clearly different pairs of molecules' rates rightly, but its differences are about as far off as the measured ones are large. Against 19 etch rates of Si, Ge and their compounds, each taken as one site's barrier, it's 27 kJ/mol (30%) off, and orders only 16 of 21 clear pairs rightly, so it doesn't predict selectivities. Its 22 activation energies are 30 kJ/mol (51%) too low on average. No molecule tested an oxidation, fluoride's attack on Si, or any bond of Si or Ge but Si–O, and nothing tested HfO₂, ZrO₂, a low-k film or any III–V compound but AlN. For Si–Si and Si–H bonds, ωB97M-V's barriers are 4 kJ/mol (5%) off on average against five etch rates of silicon, in baths with no oxidant. In our oxidations by peroxides, ωB97M-V is on average 14 kJ/mol (about 12% of the barrier) above CCSD(T) at 100 highest saddles whose O–O is over 1.7 Å, by up to 49, but on average level with it at 292 shorter ones. So a barrier with a long O–O is probably too high, and its choice between two mechanisms with unlike O–O lengths is unreliable. The products' complex is the lowest oxidised form that was found, which may lie further steps beyond the last saddle. In our own tests, three new searches in place of the one, with an earlier and less thorough way of following them up, moved 102 barriers by 4 kJ/mol (6%) on average, 13 of them by over 10, and by at most 26. Converging and vibrating the structures again in a triple-zeta basis on every atom moved 21 smaller cases' barriers by 1.2 kJ/mol (1.4%) on average, and by at most 4. The forces leave out the grid's response. Adding it, on a finer grid, moved 34 structures' free energies by 0.3 kJ/mol on average (0.4% of a typical barrier), and by at most 3.", "separate_reactants": {"about": "The zero of every level is the cluster alone at 1 mol/L, and the etchant together with its waters at 1 mol/L, each in the continuum.", "cluster": {"centre": "Si2", "centre's_charge": 1.41, "centre's_neighbours": [{"atoms": "Si2–H5", "group": "H, which leaves", "length_ang": 1.48, "bond_order": 0.87, "charge": -0.22}, {"atoms": "Si2–O1", "group": "OH", "length_ang": 1.652, "bond_order": 0.76, "charge": -0.92, "hydrogen_bonds_accepted": 0, "angle_from_the_leaving_atom": 110}, {"atoms": "Si2–O3", "group": "OH", "length_ang": 1.651, "bond_order": 0.76, "charge": -0.92, "hydrogen_bonds_accepted": 0, "angle_from_the_leaving_atom": 110}, {"atoms": "Si2–H6", "group": "H", "length_ang": 1.472, "bond_order": 0.89, "charge": -0.19, "angle_from_the_leaving_atom": 114}], "highest_filled_eV": -11.205, "lowest_empty_eV": 0.909}, "etchant_with_its_waters": {"molecules": "C₂H₄O₃ + 3 H₂O", "highest_filled_eV": -11.032}}, "mechanism": "oxidation in several steps", "lowest_path_found": [{"point": "the reactants' complex", "molecules": "C₂H₄O₃ + SiH₄O₂ + 3 H₂O", "free_energy_at_25_C_kJ_per_mol": {"ωB97M-V": 16.1, "PBE0-D3(BJ)": 12.9, "r²SCAN-D4": 11.1, "LC-ωPBE-D3(BJ)": 17.5, "CCSD(T)": 18.6, "ωB97M-V in C-PCM": 20.1}, "energy_without_thermal_terms_by_ωB97M-V_kJ_per_mol": -42.9, "centre": "Si2", "centre's_charge": 1.38, "centre's_neighbours": [{"atoms": "Si2–H4", "group": "H, which leaves", "length_ang": 1.48, "bond_order": 0.87, "charge": -0.21}, {"atoms": "Si2–O1", "group": "OH", "length_ang": 1.651, "bond_order": 0.76, "charge": -0.91, "hydrogen_bonds_accepted": 1, "angle_from_the_leaving_atom": 105}, {"atoms": "Si2–O3", "group": "OH", "length_ang": 1.643, "bond_order": 0.78, "charge": -0.93, "hydrogen_bonds_accepted": 0, "angle_from_the_leaving_atom": 111}, {"atoms": "Si2–H14", "group": "H", "length_ang": 1.48, "bond_order": 0.88, "charge": -0.2, "angle_from_the_leaving_atom": 112}]}, {"point": "saddle 1", "what": "Between the two ends of its descents, Si2–O5 forms, H16 moves from O10 to O1, H20 moves from O12 to O10 and H24 moves from O5 to O12.", "unstable_mode_per_cm": "591i", "that_mode_mostly_changes": ["O10–H20", "O12–H20"], "free_energy_at_25_C_kJ_per_mol": {"ωB97M-V": 70.8, "PBE0-D3(BJ)": 65.0, "r²SCAN-D4": 54.9, "LC-ωPBE-D3(BJ)": 70.0, "CCSD(T)": 77.8, "ωB97M-V in C-PCM": 82.5}, "energy_without_thermal_terms_by_ωB97M-V_kJ_per_mol": 24.8, "centre": "Si2", "centre's_charge": 1.36, "centre's_neighbours": [{"atoms": "Si2–H4", "group": "H, which leaves", "length_ang": 1.483, "bond_order": 0.84, "charge": -0.24}, {"atoms": "Si2–O1", "group": "OH", "length_ang": 1.698, "bond_order": 0.66, "charge": -0.88, "hydrogen_bonds_accepted": 1, "angle_from_the_leaving_atom": 115}, {"atoms": "Si2–O3", "group": "OH", "length_ang": 1.735, "bond_order": 0.62, "charge": -0.96, "hydrogen_bonds_accepted": 0, "angle_from_the_leaving_atom": 92}, {"atoms": "Si2–O5", "group": "O(O)", "length_ang": 1.936, "bond_order": 0.39, "charge": -0.5, "hydrogen_bonds_accepted": 1, "angle_from_the_leaving_atom": 86}, {"atoms": "Si2–H14", "group": "H", "length_ang": 1.494, "bond_order": 0.81, "charge": -0.25, "angle_from_the_leaving_atom": 127}], "other_changing_bonds": [{"atoms": "O1–H16", "length_ang": 1.551, "bond_order": 0.17}, {"atoms": "O5–H24", "length_ang": 1.549, "bond_order": 0.18}, {"atoms": "O10–H16", "length_ang": 1.024, "bond_order": 0.66}, {"atoms": "O10–H20", "length_ang": 1.225, "bond_order": 0.4}, {"atoms": "O12–H20", "length_ang": 1.193, "bond_order": 0.43}, {"atoms": "O12–H24", "length_ang": 1.026, "bond_order": 0.66}], "other_imaginary_modes_counted_as_real_per_cm": ["16i"]}, {"point": "intermediate 1", "what": "an adduct", "molecules": "SiC₂H₈O₅ + 3 H₂O", "free_energy_at_25_C_kJ_per_mol": {"ωB97M-V": 37.4, "PBE0-D3(BJ)": 36.2, "r²SCAN-D4": 31.8, "LC-ωPBE-D3(BJ)": 39.3, "CCSD(T)": 39.6, "ωB97M-V in C-PCM": 38.4}, "energy_without_thermal_terms_by_ωB97M-V_kJ_per_mol": -19.3, "centre": "Si2", "centre's_charge": 1.34, "centre's_neighbours": [{"atoms": "Si2–H4", "group": "H, which leaves", "length_ang": 1.48, "bond_order": 0.84, "charge": -0.22}, {"atoms": "Si2–O1", "group": "OH", "length_ang": 1.682, "bond_order": 0.69, "charge": -0.89, "hydrogen_bonds_accepted": 1, "angle_from_the_leaving_atom": 118}, {"atoms": "Si2–O3", "group": "OH₂", "length_ang": 1.901, "bond_order": 0.41, "charge": -0.72, "hydrogen_bonds_accepted": 0, "angle_from_the_leaving_atom": 87}, {"atoms": "Si2–O5", "group": "O(O)", "length_ang": 1.817, "bond_order": 0.52, "charge": -0.55, "hydrogen_bonds_accepted": 0, "angle_from_the_leaving_atom": 85}, {"atoms": "Si2–H14", "group": "H", "length_ang": 1.477, "bond_order": 0.85, "charge": -0.23, "angle_from_the_leaving_atom": 126}]}, {"point": "saddle 2", "what": "Between the two ends of its descents, H16 moves from O3 to O10 and H24 moves from O10 to O12.", "unstable_mode_per_cm": "516i", "that_mode_mostly_changes": ["O12–H24", "O10–H24"], "free_energy_at_25_C_kJ_per_mol": {"ωB97M-V": 61.7, "PBE0-D3(BJ)": 53.9, "r²SCAN-D4": 44.5, "LC-ωPBE-D3(BJ)": 60.7, "CCSD(T)": 70.6, "ωB97M-V in C-PCM": 75.3}, "energy_without_thermal_terms_by_ωB97M-V_kJ_per_mol": 3.4, "note": "By ωB97M-V, with the thermal terms, it lies under a neighbouring minimum, and so is no barrier from that side.", "centre": "Si2", "centre's_charge": 1.35, "centre's_neighbours": [{"atoms": "Si2–H4", "group": "H, which leaves", "length_ang": 1.485, "bond_order": 0.83, "charge": -0.25}, {"atoms": "Si2–O1", "group": "OH", "length_ang": 1.702, "bond_order": 0.66, "charge": -0.89, "hydrogen_bonds_accepted": 1, "angle_from_the_leaving_atom": 115}, {"atoms": "Si2–O3", "group": "OH", "length_ang": 1.783, "bond_order": 0.54, "charge": -0.87, "hydrogen_bonds_accepted": 1, "angle_from_the_leaving_atom": 90}, {"atoms": "Si2–O5", "group": "O(O)", "length_ang": 1.869, "bond_order": 0.47, "charge": -0.55, "hydrogen_bonds_accepted": 0, "angle_from_the_leaving_atom": 90}, {"atoms": "Si2–H14", "group": "H", "length_ang": 1.49, "bond_order": 0.83, "charge": -0.23, "angle_from_the_leaving_atom": 128}], "other_changing_bonds": [{"atoms": "O3–H16", "length_ang": 1.495, "bond_order": 0.21}, {"atoms": "O10–H16", "length_ang": 1.045, "bond_order": 0.62}, {"atoms": "O10–H24", "length_ang": 1.161, "bond_order": 0.47}, {"atoms": "O12–H24", "length_ang": 1.269, "bond_order": 0.37}]}, {"point": "intermediate 2", "what": "an adduct", "molecules": "SiC₂H₇O₅⁻ + H₃O⁺ + 2 H₂O", "free_energy_at_25_C_kJ_per_mol": {"ωB97M-V": 63.4, "PBE0-D3(BJ)": 57.1, "r²SCAN-D4": 49.5, "LC-ωPBE-D3(BJ)": 63.8, "CCSD(T)": 70.8, "ωB97M-V in C-PCM": 78.1}, "energy_without_thermal_terms_by_ωB97M-V_kJ_per_mol": -3.2, "centre": "Si2", "centre's_charge": 1.35, "centre's_neighbours": [{"atoms": "Si2–H4", "group": "H, which leaves", "length_ang": 1.485, "bond_order": 0.84, "charge": -0.25}, {"atoms": "Si2–O1", "group": "OH", "length_ang": 1.715, "bond_order": 0.63, "charge": -0.87, "hydrogen_bonds_accepted": 1, "angle_from_the_leaving_atom": 115}, {"atoms": "Si2–O3", "group": "OH", "length_ang": 1.757, "bond_order": 0.57, "charge": -0.9, "hydrogen_bonds_accepted": 1, "angle_from_the_leaving_atom": 91}, {"atoms": "Si2–O5", "group": "O(O)", "length_ang": 1.879, "bond_order": 0.46, "charge": -0.56, "hydrogen_bonds_accepted": 0, "angle_from_the_leaving_atom": 89}, {"atoms": "Si2–H14", "group": "H", "length_ang": 1.491, "bond_order": 0.83, "charge": -0.23, "angle_from_the_leaving_atom": 129}]}, {"point": "saddle 3", "what": "Between the two ends of its descents, H4–O5 forms, Si2–H4 breaks and O5–O6 breaks.", "unstable_mode_per_cm": "571i", "that_mode_mostly_changes": ["H4–O5", "O5–O6"], "free_energy_at_25_C_kJ_per_mol": {"ωB97M-V": 99.5, "PBE0-D3(BJ)": 78.5, "r²SCAN-D4": 46.6, "LC-ωPBE-D3(BJ)": 113.9, "CCSD(T)": 96.8, "ωB97M-V in C-PCM": 106.3}, "energy_without_thermal_terms_by_ωB97M-V_kJ_per_mol": 40.4, "centre": "Si2", "centre's_charge": 1.43, "centre's_neighbours": [{"atoms": "Si2–H4", "group": "H, which leaves", "length_ang": 1.586, "bond_order": 0.59, "charge": -0.21}, {"atoms": "Si2–O1", "group": "OH", "length_ang": 1.694, "bond_order": 0.66, "charge": -0.88, "hydrogen_bonds_accepted": 1, "angle_from_the_leaving_atom": 93}, {"atoms": "Si2–O3", "group": "OH", "length_ang": 1.733, "bond_order": 0.57, "charge": -0.86, "hydrogen_bonds_accepted": 1, "angle_from_the_leaving_atom": 162}, {"atoms": "Si2–O5", "group": "O(O)", "length_ang": 1.719, "bond_order": 0.64, "charge": -0.55, "hydrogen_bonds_accepted": 0, "angle_from_the_leaving_atom": 66}, {"atoms": "Si2–H14", "group": "H", "length_ang": 1.488, "bond_order": 0.82, "charge": -0.25, "angle_from_the_leaving_atom": 97}], "other_changing_bonds": [{"atoms": "H4–O5", "length_ang": 1.797, "bond_order": 0.17}, {"atoms": "O5–O6", "length_ang": 1.644, "bond_order": 0.71}]}, {"point": "the products' complex", "molecules": "SiH₄O₃ + C₂H₄O₂ + 3 H₂O", "free_energy_at_25_C_kJ_per_mol": {"ωB97M-V": -440.3, "PBE0-D3(BJ)": -439.2, "r²SCAN-D4": -437.7, "LC-ωPBE-D3(BJ)": -440.6, "CCSD(T)": -447.6, "ωB97M-V in C-PCM": -438.0}, "energy_without_thermal_terms_by_ωB97M-V_kJ_per_mol": -505.7, "centre": "Si2", "centre's_charge": 1.68, "centre's_neighbours": [{"atoms": "Si2–H4", "group": "H(O), which leaves", "length_ang": 2.311, "bond_order": 0, "charge": 0.39}, {"atoms": "Si2–O1", "group": "OH", "length_ang": 1.635, "bond_order": 0.79, "charge": -0.94, "hydrogen_bonds_accepted": 0}, {"atoms": "Si2–O3", "group": "OH", "length_ang": 1.639, "bond_order": 0.77, "charge": -0.94, "hydrogen_bonds_accepted": 0}, {"atoms": "Si2–O5", "group": "OH", "length_ang": 1.655, "bond_order": 0.71, "charge": -0.9, "hydrogen_bonds_accepted": 1}, {"atoms": "Si2–H14", "group": "H", "length_ang": 1.47, "bond_order": 0.85, "charge": -0.22}]}], "barrier": {"at_25_C_kJ_per_mol": {"ωB97M-V": 99.5, "PBE0-D3(BJ)": 78.5, "r²SCAN-D4": 54.9, "LC-ωPBE-D3(BJ)": 113.9, "CCSD(T)": 96.8, "ωB97M-V in C-PCM": 106.3}, "range_over_the_methods_kJ_per_mol": 59.0, "that_range_as_percent_of_ωB97M-V's_barrier": 59, "by_ωB97M-V_it_runs": "from the separate reactants to saddle 3", "its_parts_by_ωB97M-V_kJ_per_mol": {"energy_in_a_vacuum": 51.2, "the_continuum": -10.8, "zero_point_energy": 5.4, "thermal_enthalpy": -4.4, "minus_T_times_entropy": 58.1}, "the_same_rise_by_the_structures'_B3LYP-D4_kJ_per_mol": 77.4}, "rates": [{"celsius": 25, "barrier_by_ωB97M-V_kJ_per_mol": 99.5, "log10_of_the_rate_per_second_with_1_mol_per_L_of_etchant": {"ωB97M-V": -4.6, "PBE0-D3(BJ)": -1.0, "r²SCAN-D4": 3.2, "LC-ωPBE-D3(BJ)": -7.2, "CCSD(T)": -4.2, "ωB97M-V in C-PCM": -5.8}, "log10_of_the_dilute_rate_constant_from_the_separate_reactants_by_ωB97M-V_L_per_mol_s": -4.6}, {"celsius": 80, "barrier_by_ωB97M-V_kJ_per_mol": 110.3, "log10_of_the_rate_per_second_with_1_mol_per_L_of_etchant": {"ωB97M-V": -3.5, "PBE0-D3(BJ)": -0.3, "r²SCAN-D4": 3.3, "LC-ωPBE-D3(BJ)": -5.6, "CCSD(T)": -3.1, "ωB97M-V in C-PCM": -4.5}}], "another_path": {"mechanism": "oxidation in several steps", "points": ["the reactants' complex", "saddle 1", "intermediate 1", {"point": "saddle 4", "what": "Between the two ends of its descents, H4–O5 forms, Si2–H4 breaks, O5–O6 breaks, H15 moves from O3 to O10, H20 moves from O10 to O11 and H22 moves from O11 to O9.", "unstable_mode_per_cm": "637i", "that_mode_mostly_changes": ["H4–O5"], "free_energy_at_25_C_kJ_per_mol": {"ωB97M-V": 102.8, "PBE0-D3(BJ)": 82.0, "r²SCAN-D4": 47.1, "LC-ωPBE-D3(BJ)": 120.3, "CCSD(T)": 95.8, "ωB97M-V in C-PCM": 113.2}, "energy_without_thermal_terms_by_ωB97M-V_kJ_per_mol": 46.9, "centre": "Si2", "centre's_charge": 1.44, "centre's_neighbours": [{"atoms": "Si2–H4", "group": "H, which leaves", "length_ang": 1.587, "bond_order": 0.56, "charge": -0.17}, {"atoms": "Si2–O1", "group": "OH", "length_ang": 1.673, "bond_order": 0.69, "charge": -0.9, "hydrogen_bonds_accepted": 1, "angle_from_the_leaving_atom": 97}, {"atoms": "Si2–O3", "group": "OH₂", "length_ang": 1.795, "bond_order": 0.48, "charge": -0.72, "hydrogen_bonds_accepted": 0, "angle_from_the_leaving_atom": 163}, {"atoms": "Si2–O5", "group": "O(O)", "length_ang": 1.69, "bond_order": 0.69, "charge": -0.55, "hydrogen_bonds_accepted": 0, "angle_from_the_leaving_atom": 65}, {"atoms": "Si2–H14", "group": "H", "length_ang": 1.48, "bond_order": 0.83, "charge": -0.22, "angle_from_the_leaving_atom": 97}], "other_changing_bonds": [{"atoms": "O3–H15", "length_ang": 1.035, "bond_order": 0.63}, {"atoms": "H4–O5", "length_ang": 1.753, "bond_order": 0.2}, {"atoms": "O5–O6", "length_ang": 1.69, "bond_order": 0.66}, {"atoms": "O10–H15", "length_ang": 1.515, "bond_order": 0.2}]}, "the products' complex"], "barrier_at_25_C_kJ_per_mol": {"ωB97M-V": 102.8, "PBE0-D3(BJ)": 82.0, "r²SCAN-D4": 54.9, "LC-ωPBE-D3(BJ)": 120.3, "CCSD(T)": 95.8, "ωB97M-V in C-PCM": 113.2}}, "net_reaction": {"about": "That bond's reaction with the neutral reagent, between separate molecules in the continuum with no explicit water, each at 1 mol/L but for water, which is pure. The path's own products may differ from these, as by taking up water. Against eight measured equilibria, ωB97M-V's net reactions are 28 kJ/mol (109%) too favourable for the four in which HF replaces a borate's OH, and 6 (47%) off on average for the rest.", "smiles": "CC(=O)OO + O[SiH2]O >> CC(=O)O + O[SiH](O)O", "free_energy_at_25_C_kJ_per_mol": {"ωB97M-V": -452.3, "PBE0-D3(BJ)": -443.6, "r²SCAN-D4": -440.2, "LC-ωPBE-D3(BJ)": -453.4, "CCSD(T)": -461.5, "ωB97M-V in C-PCM": -448.0}, "energy_without_thermal_terms_by_ωB97M-V_kJ_per_mol": -460.7}, "other_saddles_or_held_points": {"about": "These are the structures' own B3LYP-D4 energies, with no thermal terms, above the reactants' complex. None is on the paths above.", "list": [{"between": ["the reactants' complex", "the products' complex"], "is_a_saddle": true, "energy_kJ_per_mol": 82.2, "changing_bonds_ang": ["Si–H 1.59", "Si–O 2.88", "H–O 1.41", "O–O 1.77"]}]}, "starts_in_the_search": 6999, "series": ["Si–H, with H or OH on the centre, in which what changes is the number of OH groups on the centre", "SiH(OH)₂–H with each etchant"], "structures_ang": {"the separate cluster": ["O 0.505 1.329 0.428", "Si -0.413 0.095 -0.174", "O 0.487 -1.101 -0.873", "H 0.934 1.222 1.292", "H -1.244 -0.478 0.908", "H -1.193 0.689 -1.272", "H 0.925 -1.757 -0.309"], "the reactants' complex": ["O 0.644 2.203 -0.366", "Si 1.022 1.877 1.208", "O 0.950 0.275 1.566", "H 2.395 2.404 1.379", "O 0.131 -3.064 -0.432", "O -0.676 -2.494 0.602", "C -1.394 -1.422 0.199", "C -2.268 -0.919 1.304", "O -1.323 -0.963 -0.924", "O 2.136 -1.377 -0.271", "O -1.824 1.738 -1.261", "O 1.941 0.510 -2.178", "H -0.302 2.089 -0.668", "H 0.063 2.525 2.130", "H 1.436 -0.358 0.982", "H 0.954 -2.478 -0.403", "H -3.313 -1.141 1.036", "H -2.029 -1.388 2.265", "H -2.154 0.172 1.369", "H 3.047 -1.691 -0.166", "H 2.136 -0.748 -1.045", "H -2.536 2.046 -0.680", "H -1.812 0.760 -1.159", "H 1.304 0.265 -2.866", "H 1.474 1.176 -1.623"], "saddle 1": ["O 0.897 -0.924 0.527", "Si -0.707 -1.464 0.386", "O -0.586 -2.879 1.383", "H -1.669 -0.820 1.313", "O -1.076 0.004 -0.822", "O -0.955 1.286 -0.173", "C -2.113 1.973 -0.129", "C -1.916 3.300 0.546", "O -3.162 1.563 -0.585", "O 2.345 -0.014 -1.393", "O 2.574 -2.262 2.244", "O 0.459 0.416 -2.830", "H 1.454 -1.427 1.169", "H -1.027 -2.184 -0.884", "H -0.106 -3.622 0.987", "H 1.818 -0.356 -0.584", "H -2.625 3.372 1.385", "H -2.161 4.094 -0.176", "H -0.890 3.433 0.910", "H 1.454 0.229 -2.198", "H 2.770 0.817 -1.122", "H 2.058 -2.832 2.836", "H 3.043 -1.656 2.839", "H -0.252 0.223 -2.115", "H 0.373 -0.271 -3.513"], "intermediate 1": ["O 0.163 -0.059 0.577", "Si -0.984 -0.231 -0.641", "O -1.678 1.495 -0.249", "H -2.310 -0.776 -0.274", "O -0.573 -1.951 -1.061", "O 0.642 -2.104 -1.826", "C 1.728 -2.393 -1.085", "C 2.895 -2.742 -1.959", "O 1.733 -2.371 0.133", "O -2.753 1.821 2.119", "O -0.419 0.856 3.101", "O 0.024 3.499 -0.556", "H 0.728 -0.851 0.672", "H -0.599 0.294 -1.967", "H -2.142 1.623 0.642", "H -3.493 1.216 2.282", "H 2.730 -2.445 -3.002", "H 3.798 -2.265 -1.555", "H 3.031 -3.835 -1.913", "H -1.988 1.448 2.631", "H -1.041 2.262 -0.369", "H -0.452 0.085 3.688", "H -0.165 0.496 2.216", "H 0.865 3.294 -0.116", "H 0.260 3.631 -1.488"], "saddle 2": ["O -0.260 1.483 -0.684", "Si -1.726 0.962 0.004", "O -1.641 2.132 1.346", "H -1.601 -0.154 0.975", "O -2.048 -0.270 -1.364", "O -1.230 -1.463 -1.291", "C -0.141 -1.437 -2.073", "C 0.565 -2.759 -2.067", "O 0.214 -0.453 -2.702", "O 0.415 1.987 2.819", "O 1.477 -1.598 1.150", "O 1.762 1.077 1.025", "H 2.012 -2.066 0.489", "H -2.973 1.553 -0.558", "H -1.816 3.054 1.097", "H -0.469 2.106 2.274", "H 0.141 -3.450 -1.328", "H 0.475 -3.198 -3.074", "H 1.632 -2.588 -1.863", "H 1.114 1.274 0.289", "H 0.719 2.873 3.080", "H 1.740 0.082 1.100", "H 0.560 -1.739 0.863", "H 1.142 1.555 2.023", "H -0.062 1.036 -1.530"], "intermediate 2": ["O -0.121 1.537 -0.648", "Si -1.707 1.128 -0.141", "O -1.706 2.264 1.200", "H -1.779 -0.016 0.803", "O -1.920 -0.066 -1.576", "O -1.198 -1.315 -1.430", "C -0.020 -1.350 -2.068", "C 0.579 -2.724 -2.029", "O 0.482 -0.380 -2.612", "O 0.242 1.990 3.005", "O 1.593 -1.530 1.114", "O 1.667 1.062 1.106", "H 2.159 -1.908 0.421", "H -2.815 1.801 -0.878", "H -1.777 3.198 0.949", "H -0.557 2.111 2.412", "H 0.083 -3.368 -1.293", "H 0.468 -3.169 -3.032", "H 1.652 -2.640 -1.808", "H 1.000 1.297 0.350", "H -0.025 1.343 3.677", "H 1.682 0.044 1.134", "H 0.691 -1.783 0.858", "H 1.187 1.390 1.961", "H 0.140 1.083 -1.475"], "saddle 3": ["O 1.600 1.067 1.847", "Si 2.286 0.194 0.567", "O 1.008 -0.975 0.641", "H 3.185 1.420 0.116", "O 2.187 0.563 -1.109", "O 1.295 -0.441 -2.058", "C 0.062 -0.021 -2.215", "C -0.776 -0.981 -3.022", "O -0.388 1.021 -1.740", "O -1.391 -0.688 1.401", "O -0.662 0.851 3.314", "O -2.691 0.712 -0.322", "H 2.013 1.930 1.996", "H 3.406 -0.702 0.962", "H -1.241 -0.097 2.224", "H -0.433 -0.813 1.023", "H -0.169 -1.740 -3.530", "H -1.371 -0.411 -3.751", "H -1.470 -1.478 -2.325", "H -1.941 -0.153 0.721", "H 1.088 -1.703 0.007", "H -0.496 0.396 4.155", "H 0.226 0.951 2.881", "H -3.357 0.202 -0.810", "H -1.971 0.896 -0.973"], "the products' complex": ["O -0.893 2.857 0.683", "Si -1.904 1.597 0.429", "O -1.996 1.105 -1.131", "H -0.665 0.397 1.968", "O -1.408 0.282 1.303", "O -0.887 -2.084 0.278", "C -0.456 -2.092 -0.965", "C -0.032 -3.441 -1.459", "O -0.399 -1.069 -1.655", "O 1.924 0.591 -1.445", "O 0.691 0.661 2.882", "O 1.707 2.112 0.788", "H 0.085 2.687 0.695", "H -3.243 2.056 0.824", "H -1.412 0.350 -1.384", "H 1.952 1.139 -2.244", "H 0.863 -3.757 -0.898", "H -0.823 -4.178 -1.259", "H 0.197 -3.404 -2.531", "H -1.111 -1.155 0.609", "H 1.120 0.042 -1.547", "H 1.228 1.144 2.209", "H 1.177 -0.159 3.063", "H 2.439 2.746 0.824", "H 1.844 1.573 -0.037"], "saddle 4": ["O 1.817 1.838 1.286", "Si 2.136 0.692 0.109", "O 1.164 -0.525 1.002", "H 2.664 1.702 -0.996", "O 1.277 0.689 -1.347", "O 0.022 -0.432 -1.509", "C -1.154 0.141 -1.533", "C -2.277 -0.861 -1.681", "O -1.358 1.350 -1.425", "O -1.168 -0.072 1.927", "O -0.997 2.510 1.124", "O 1.239 -2.935 0.057", "H 2.202 2.711 1.115", "H 3.376 -0.104 0.247", "H 0.210 -0.341 1.358", "H -1.841 -0.536 1.404", "H -2.998 -0.482 -2.420", "H -2.788 -0.931 -0.707", "H -1.915 -1.855 -1.971", "H -1.275 0.890 1.703", "H 1.184 -1.478 0.649", "H -1.121 2.272 0.181", "H -0.029 2.448 1.253", "H 1.135 -3.627 0.730", "H 0.495 -3.064 -0.554"]}, "run_times": ["search by a learned potential (OrbMol-v2) plus a model of solvation (25 atoms): 700 s on 32 vCPUs (Intel Xeon).", "convergence of saddles, with the descents to their ends, by B3LYP-D4 in C-PCM water, in PySCF, 6 runs (25 atoms): 520 to 991 s each on 8 vCPUs (AMD EPYC, Intel Xeon).", "relaxation of the lowest candidates by B3LYP-D4 in C-PCM water, in PySCF, 4 runs (25 atoms): 215 to 475 s each on 8 vCPUs (AMD EPYC, Intel Xeon).", "vibrations by B3LYP-D4 in C-PCM water, in PySCF, 9 runs (18 to 25 atoms): 214 to 893 s each on 16 vCPUs (AMD EPYC, Intel Xeon).", "def2-TZVPD single points in PySCF, in four functionals in SMD water, and in ωB97M-V also in C-PCM and a vacuum, 14 runs (7 to 25 atoms): 44 to 1,653 s each on 4 vCPUs (AMD EPYC, Intel Xeon).", "search by a learned potential (OrbMol-v2) plus a model of solvation, 4 runs (7 to 9 atoms): 22 to 279 s each on 4 vCPUs (AMD EPYC).", "relaxation of the lowest candidates by B3LYP-D4 in C-PCM water, in PySCF, 5 runs (7 to 18 atoms): 30 to 246 s each on 4 vCPUs (AMD EPYC).", "vibrations by B3LYP-D4 in C-PCM water, in PySCF, 4 runs (7 to 9 atoms): 37 to 63 s each on 4 vCPUs (AMD EPYC).", "search by a learned potential (OrbMol-v2) plus a model of solvation (18 atoms): 634 s on 16 vCPUs (AMD EPYC)."]}